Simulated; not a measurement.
{"formula": "BaCu3V2O8(OH)2", "space_group": "C2/m", "property": "dielectric response", "method": {"name": "r²SCAN finite displacements for the vibrations and the Born charges, by forces and Berry phases, and HSE06 perturbation theory for the electronic permittivity, at 0 K, in its magnetic order and averaged over that order's domains", "program": "dft", "known_error": "In our tests of this method on magnetic insulators in which HSE06 gave a value, most of them with a U, the electronic permittivity was typically 5% from the measured one (12 crystals, whose mean errors reached 10%), and the static one typically 7% (15, many measured at room temperature, whose mean errors reached 21%), but no tested crystal was molecular or hydrogen-bonded."}, "notes": ["Perturbation theory here doesn't take r²SCAN with spin, so the electronic permittivity is HSE06's, on the same structure.", "The indices and the reflectance, at normal incidence, hold well below the gap and above the vibrations, and the polarisability is by Clausius and Mossotti's relation. A single permittivity is a mean over directions, and the single index and the reflectance follow from the mean electronic permittivity. The principal indices are listed lowest first, and the birefringence is their spread.", "Tensors have x along a and y in the plane of a and b, and a Born tensor is that of the atom at its site's listed position, with a row for each direction of the field. An element's sites are numbered in the structure's order.", "The listed frequencies are harmonic, at Γ and transverse, with each degenerate set given once, and a negative one is imaginary. Stability away from Γ wasn't calculated.", "The remaining notes are on the crystal's structure and ground state.", "r²SCAN can choose the wrong magnetic order, or give one to a crystal that really has none."], "caution": "Some of these results are doubtful; see the notes after them.", "values": {"static_permittivity": null, "electronic_permittivity": 3.88, "ionic_permittivity": null, "refractive_index": 1.97, "principal_refractive_indices": [1.947, 1.953, 2.007], "birefringence": 0.06, "reflectance_below_the_gap": 0.107, "electronic_polarisability_Å3_per_formula_unit": 24.5, "static_permittivity_tensor": null, "electronic_permittivity_tensor": [[3.96, 0, 0.1], [0, 3.79, 0], [0.1, 0, 3.89]], "born_charges_e": [{"site": "Ba", "mean": 2.89, "tensor": [[2.86, 0, 0.37], [0, 2.72, 0], [0.02, 0, 3.08]]}, {"site": "Cu1", "mean": 2.08, "tensor": [[2.21, 0, 0.33], [0, 2.4, 0], [0, 0, 1.64]]}, {"site": "Cu2", "mean": 2.05, "tensor": [[2.44, -0.1, -0.15], [-0.1, 1.98, -0.64], [0.12, -0.16, 1.73]]}, {"site": "V", "mean": 3.81, "tensor": [[3.76, 0, 0.13], [0, 3.94, 0], [0.25, 0, 3.72]]}, {"site": "O1", "mean": -1.61, "tensor": [[-1.41, 0, 0.06], [0, -1.3, 0], [0.04, 0, -2.11]]}, {"site": "O2", "mean": -1.86, "tensor": [[-3.46, 0, 0.49], [0, -0.93, 0], [0.29, 0, -1.2]]}, {"site": "O3", "mean": -1.96, "tensor": [[-0.83, 0, 0.04], [0, -0.9, 0], [0.22, 0, -4.13]]}, {"site": "O4", "mean": -1.96, "tensor": [[-1.64, 1.03, -0.45], [0.96, -2.78, 0.72], [-0.44, 0.69, -1.47]]}, {"site": "H", "mean": 1.01, "tensor": [[0.25, 0, -0.02], [0, 0.21, 0], [-0.06, 0, 2.57]]}], "infrared_active_frequencies_cm-1": [21, 26, 96, 114, 116, 127, 140, 174, 179, 184, 193, 202, 245, 274, 280, 348, 353, 359, 410, 419, 532, 540, 594, 698, 740, 827, 880, 1108, 1134, 2706], "permittivity_that_each_adds": null, "other_optical_frequencies_cm-1": [-31, 123, 152, 178, 183, 195, 295, 345, 368, 368, 402, 466, 467, 525, 676, 745, 837, 880, 1101, 1125, 2732], "highest_polar_longitudinal_frequency_cm-1": 2850}, "measured": ["Measured on BaCu3(VO4)2(OH)2 (vésigniéite): refractive index 2.01 (at 589 nm, least principal value).", "Measured on Cu3Ba(VO4)2(OH)2 (vesignieite): refractive index 2.08 (single crystal, at 589 nm, greatest principal value).", "Measured on BaCu3(VO4)2(OH)2 (vésigniéite): refractive index 2.04 (at 589 nm, middle principal value)."], "structure": {"cell": {"a": 10.162, "b": 5.954, "c": 7.878, "beta": 118.54}, "sites": [["Ba", "2a", 0, 0, 0], ["Cu", "2c", 0, 0, 0.5], ["Cu", "4f", 0.25, 0.25, 0.5], ["V", "4i", 0.4212, 0, 0.2308], ["O", "4i", 0.2108, 0, 0.623], ["O", "4i", 0.2845, 0, 0.2949], ["O", "4i", 0.3402, 0, 0.9891], ["O", "8j", 0.0299, 0.255, 0.3184], ["H", "4i", 0.2631, 0, 0.7695]], "relaxed_in": "r²SCAN", "starting_structure": "a measured one from the Crystallography Open Database"}, "ground_state": {"method": "r²SCAN", "program": "dft", "energy_above_hull_meV_per_atom": 0, "magnetic_order": "antiferromagnetic"}, "notes_on_the_results": {"notes": ["Those differ slightly, which adds to the error of any difference between the runs, and can by itself fail a check.", "The static permittivity is too unsure to count as a result. A vibration at Γ is imaginary, at 31i cm⁻¹, so in r²SCAN the crystal would distort, unless zero-point motion or heat holds it. The ions' response holds only at a minimum. Moving the atoms along the vibration at 31i cm⁻¹ would lower the space group to P-1. As calculated, the static permittivity would be 34.5 along b, and from 9.66 to 53.0 in the plane of a and c, with a mean of 32.4.", "The lowest optical vibration's kinetic energy is 80% O and 20% V, and the highest one's 92% H.", "By site, the lowest vibration's kinetic energy is 53% O4, 26% O3 and 20% V.", "A proton lies in a short hydrogen bond, which harmonic vibrations describe poorly.", "Where the gap without exact exchange is narrow or closed, as it is here, HSE06's electronic permittivity can be far off.", "The structure's symmetry forbids piezoelectricity.", "For comparison, the crystal was relaxed again and calculated wholly in PBEsol, with a U of 7 eV on Cu and 2.4 eV on V. Its volume there is 0.4% smaller, and its space group is C2. Its gap on the k-mesh is then 1.84 eV. That gives a mean electronic permittivity of 4.58 and no firm static one, with the lowest vibration at 18 cm⁻¹. That relaxation, and any run in PBEsol with phonons or Berry phases, count in this record's times, but not in its values.", "The remaining notes are on the crystal's structure and ground state.", "In its magnetic order, a distortion shifts atoms by up to 0.07 Å, which is averaged out in the structure that is given.", "Without a U, the gap in r²SCAN of a compound with moments on an open d shell can be several times too narrow."]}, "run_times": {"this_property": ["r²SCAN finite-difference Γ-point phonons with their ground state (36 atoms, 60 k-points, spin-polarised): 35 min on 16 vCPUs (Intel Xeon).", "r²SCAN single point with Berry-phase polarisation, 55 runs (36 atoms, 140 k-points, spin-polarised): 22 s to 3.7 min each on 16 vCPUs, summing to 1.9 h.", "HSE06 single point (36 atoms, 24 k-points, spin-polarised): 52 s on 16 vCPUs (AMD EPYC).", "HSE06 DFPT permittivity and Born charges with their ground state (36 atoms, 24 k-points, further k-points of its own for the field's response, spin-polarised): 15 min on 32 vCPUs (Intel Xeon).", "r²SCAN finite-difference Γ-point phonons with their ground state (36 atoms, 240 k-points, spin-polarised): 8.0 h on 16 vCPUs (AMD EPYC).", "PBEsol+U single point, 2 runs (36 atoms, 24 k-points, spin-polarised): 31 to 39 s each on 4 vCPUs (AMD EPYC).", "PBEsol+U single point (36 atoms, 100 k-points, spin-polarised): 37 s on 16 vCPUs (AMD EPYC).", "PBEsol+U search for the lowest filling of the orbitals (36 atoms, 9 k-points, spin-polarised, light settings): 1.9 min on 4 vCPUs (AMD EPYC).", "PBEsol+U relaxation (36 atoms, 24 k-points, spin-polarised, 8 steps): 35 s on 16 vCPUs (AMD EPYC).", "PBEsol+U single point with band energies, 2 runs (36 atoms, 100 k-points, spin-polarised): 55 s (bands at 28 k-points) and 79 s (bands at 76 k-points) on 16 vCPUs (AMD EPYC).", "PBEsol+U DFPT Γ-point phonons, permittivity and Born charges with their ground state (36 atoms, 36 k-points, further k-points of its own for the field's response, spin-polarised): 8.9 min on 16 vCPUs (Intel Xeon).", "PBEsol+U DFPT Γ-point phonons with their ground state (36 atoms, 144 k-points, spin-polarised): 10 min on 16 vCPUs (AMD EPYC).", "Together these used 183 vCPU-hours."]}}